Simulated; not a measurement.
{"formula": "Ag2SeO3", "space_group": "P2_1/c", "property": "infrared spectrum", "method": {"name": "r²SCAN, from the harmonic vibrations at Γ and the Born charges", "program": "dft", "known_error": "In our tests of r²SCAN on 200 measured infrared and Raman lines of 41 crystals, half of the frequencies were within 1.6% and nine in ten within 7%, soft ones worst, but no intensity was compared with a measurement."}, "notes": ["By symmetry, the optical modes are 18Ag + 18Bg, seen in Raman spectra alone; and 17Au + 16Bu, seen in infrared spectra alone.", "Only a few kinds of bond are examined in naming a mode's motion, so it may also stretch others.", "The lines are at their harmonic, transverse frequencies. Stability away from Γ wasn't calculated. Intensities are areas, averaged over directions and for a mole of the formula as it's written. A relative one has the largest as 100, and is null where symmetry forbids the line. Brackets give the direction of the field that is absorbed. Only the main shares of the kinetic energy are given.", "The remaining notes are on the crystal's structure and ground state.", "r²SCAN puts Cu's and Ag's filled d levels too high, so such a compound's gap is typically 0.8 to 1.5 eV too narrow, and can close."], "structure": {"cell": {"a": 4.821, "b": 10.358, "c": 6.986, "beta": 89.7}, "sites": [["Ag", "4e", 0.2293, 0.0848, 0.1271], ["Ag", "4e", 0.2217, 0.7492, 0.0965], ["Se", "4e", 0.2515, 0.0924, 0.6578], ["O", "4e", 0.1034, 0.6064, 0.8557], ["O", "4e", 0.2739, 0.5347, 0.313], ["O", "4e", 0.3124, 0.2186, 0.812]], "relaxed_in": "r²SCAN", "starting_structure": "a calculated one from the Materials Project"}, "values": {"infrared_active_lines": 33, "strongest_line_cm-1": 644, "its_intensity_km_per_mol": 686, "total_intensity_km_per_mol": 2345, "highest_polar_longitudinal_frequency_cm-1": 757, "lines": [{"frequency_cm-1": 25, "symmetry": "Ag", "relative_intensity": null, "raman_active": true, "kinetic_energy": "Ag 63%, O 19%, Se 18%"}, {"frequency_cm-1": 30, "symmetry": "Ag", "relative_intensity": null, "raman_active": true, "kinetic_energy": "Ag 78%"}, {"frequency_cm-1": 32, "symmetry": "Au (∥ b)", "relative_intensity": 0, "raman_active": false, "kinetic_energy": "Ag 73%, Se 15%"}, {"frequency_cm-1": 35, "symmetry": "Bu (⊥ b)", "relative_intensity": 0, "raman_active": false, "kinetic_energy": "Ag 85%"}, {"frequency_cm-1": 35, "symmetry": "Bg", "relative_intensity": null, "raman_active": true, "kinetic_energy": "Ag 74%"}, {"frequency_cm-1": 42, "symmetry": "Bg", "relative_intensity": null, "raman_active": true, "kinetic_energy": "Ag 89%"}, {"frequency_cm-1": 44, "symmetry": "Au (∥ b)", "relative_intensity": 0, "raman_active": false, "kinetic_energy": "Ag 76%"}, {"frequency_cm-1": 47, "symmetry": "Ag", "relative_intensity": null, "raman_active": true, "kinetic_energy": "Ag 81%"}, {"frequency_cm-1": 50, "symmetry": "Bu (⊥ b)", "relative_intensity": 0, "raman_active": false, "kinetic_energy": "Ag 88%"}, {"frequency_cm-1": 56, "symmetry": "Au (∥ b)", "relative_intensity": 2, "raman_active": false, "kinetic_energy": "Ag 87%"}, {"frequency_cm-1": 57, "symmetry": "Bg", "relative_intensity": null, "raman_active": true, "kinetic_energy": "Ag 92%"}, {"frequency_cm-1": 57, "symmetry": "Ag", "relative_intensity": null, "raman_active": true, "kinetic_energy": "Ag 87%"}, {"frequency_cm-1": 62, "symmetry": "Ag", "relative_intensity": null, "raman_active": true, "kinetic_energy": "Ag 81%"}, {"frequency_cm-1": 62, "symmetry": "Au (∥ b)", "relative_intensity": 0, "raman_active": false, "kinetic_energy": "Ag 79%"}, {"frequency_cm-1": 68, "symmetry": "Bg", "relative_intensity": null, "raman_active": true, "kinetic_energy": "Ag 80%"}, {"frequency_cm-1": 70, "symmetry": "Bg", "relative_intensity": null, "raman_active": true, "kinetic_energy": "Ag 86%"}, {"frequency_cm-1": 71, "symmetry": "Au (∥ b)", "relative_intensity": 1, "raman_active": false, "kinetic_energy": "Ag 77%"}, {"frequency_cm-1": 74, "symmetry": "Bu (⊥ b)", "relative_intensity": 0, "raman_active": false, "kinetic_energy": "Ag 87%"}, {"frequency_cm-1": 78, "symmetry": "Ag", "relative_intensity": null, "raman_active": true, "kinetic_energy": "Ag 84%"}, {"frequency_cm-1": 83, "symmetry": "Bu (⊥ b)", "relative_intensity": 0, "raman_active": false, "kinetic_energy": "Ag 99%"}, {"frequency_cm-1": 84, "symmetry": "Bg", "relative_intensity": null, "raman_active": true, "kinetic_energy": "Ag 71%, Se 17%"}, {"frequency_cm-1": 90, "symmetry": "Ag", "relative_intensity": null, "raman_active": true, "kinetic_energy": "O 62%, Ag 31%", "motion": "stretches Ag–O"}, {"frequency_cm-1": 103, "symmetry": "Bu (⊥ b)", "relative_intensity": 3, "raman_active": false, "kinetic_energy": "Se 52%, Ag 24%, O 24%"}, {"frequency_cm-1": 114, "symmetry": "Au (∥ b)", "relative_intensity": 0, "raman_active": false, "kinetic_energy": "Se 52%, Ag 28%, O 20%"}, {"frequency_cm-1": 118, "symmetry": "Bu (⊥ b)", "relative_intensity": 1, "raman_active": false, "kinetic_energy": "O 85%", "motion": "turns SeO₃ groups"}, {"frequency_cm-1": 128, "symmetry": "Au (∥ b)", "relative_intensity": 0, "raman_active": false, "kinetic_energy": "Ag 39%, Se 33%, O 28%"}, {"frequency_cm-1": 128, "symmetry": "Bg", "relative_intensity": null, "raman_active": true, "kinetic_energy": "Se 45%, Ag 36%, O 20%"}, {"frequency_cm-1": 130, "symmetry": "Bu (⊥ b)", "relative_intensity": 3, "raman_active": false, "kinetic_energy": "Se 51%, Ag 26%, O 24%", "motion": "shifts SeO₃ groups"}, {"frequency_cm-1": 130, "symmetry": "Ag", "relative_intensity": null, "raman_active": true, "kinetic_energy": "Se 47%, Ag 32%, O 21%"}, {"frequency_cm-1": 134, "symmetry": "Bg", "relative_intensity": null, "raman_active": true, "kinetic_energy": "Se 54%, Ag 24%, O 22%", "motion": "shifts SeO₃ groups"}, {"frequency_cm-1": 138, "symmetry": "Au (∥ b)", "relative_intensity": 5, "raman_active": false, "kinetic_energy": "O 43%, Ag 37%, Se 20%", "motion": "stretches Ag–O"}, {"frequency_cm-1": 138, "symmetry": "Ag", "relative_intensity": null, "raman_active": true, "kinetic_energy": "Se 48%, O 27%, Ag 25%"}, {"frequency_cm-1": 139, "symmetry": "Bu (⊥ b)", "relative_intensity": 8, "raman_active": false, "kinetic_energy": "Ag 37%, Se 37%, O 26%", "motion": "shifts SeO₃ groups"}, {"frequency_cm-1": 150, "symmetry": "Bg", "relative_intensity": null, "raman_active": true, "kinetic_energy": "Se 55%, O 30%", "motion": "shifts SeO₃ groups"}, {"frequency_cm-1": 155, "symmetry": "Ag", "relative_intensity": null, "raman_active": true, "kinetic_energy": "Se 45%, O 35%, Ag 21%"}, {"frequency_cm-1": 163, "symmetry": "Au (∥ b)", "relative_intensity": 6, "raman_active": false, "kinetic_energy": "O 56%, Se 27%, Ag 17%", "motion": "stretches Ag–O"}, {"frequency_cm-1": 185, "symmetry": "Bg", "relative_intensity": null, "raman_active": true, "kinetic_energy": "O 88%", "motion": "turns SeO₃ groups"}, {"frequency_cm-1": 204, "symmetry": "Bu (⊥ b)", "relative_intensity": 0, "raman_active": false, "kinetic_energy": "O 93%", "motion": "turns SeO₃ groups"}, {"frequency_cm-1": 207, "symmetry": "Ag", "relative_intensity": null, "raman_active": true, "kinetic_energy": "O 95%", "motion": "turns SeO₃ groups"}, {"frequency_cm-1": 212, "symmetry": "Bg", "relative_intensity": null, "raman_active": true, "kinetic_energy": "O 92%", "motion": "turns SeO₃ groups"}, {"frequency_cm-1": 217, "symmetry": "Au (∥ b)", "relative_intensity": 3, "raman_active": false, "kinetic_energy": "O 95%", "motion": "turns SeO₃ groups"}, {"frequency_cm-1": 223, "symmetry": "Au (∥ b)", "relative_intensity": 2, "raman_active": false, "kinetic_energy": "O 83%, Ag 17%", "motion": "turns SeO₃ groups"}, {"frequency_cm-1": 234, "symmetry": "Bg", "relative_intensity": null, "raman_active": true, "kinetic_energy": "O 80%, Ag 18%", "motion": "turns SeO₃ groups"}, {"frequency_cm-1": 235, "symmetry": "Bu (⊥ b)", "relative_intensity": 16, "raman_active": false, "kinetic_energy": "O 83%", "motion": "turns SeO₃ groups"}, {"frequency_cm-1": 250, "symmetry": "Ag", "relative_intensity": null, "raman_active": true, "kinetic_energy": "O 85%", "motion": "turns SeO₃ groups"}, {"frequency_cm-1": 364, "symmetry": "Bu (⊥ b)", "relative_intensity": 20, "raman_active": false, "kinetic_energy": "O 89%", "motion": "bends SeO₃ groups"}, {"frequency_cm-1": 367, "symmetry": "Ag", "relative_intensity": null, "raman_active": true, "kinetic_energy": "O 91%", "motion": "bends SeO₃ groups"}, {"frequency_cm-1": 371, "symmetry": "Au (∥ b)", "relative_intensity": 15, "raman_active": false, "kinetic_energy": "O 89%", "motion": "bends SeO₃ groups"}, {"frequency_cm-1": 373, "symmetry": "Bg", "relative_intensity": null, "raman_active": true, "kinetic_energy": "O 91%", "motion": "bends SeO₃ groups"}, {"frequency_cm-1": 375, "symmetry": "Au (∥ b)", "relative_intensity": 5, "raman_active": false, "kinetic_energy": "O 90%", "motion": "bends SeO₃ groups"}, {"frequency_cm-1": 384, "symmetry": "Ag", "relative_intensity": null, "raman_active": true, "kinetic_energy": "O 92%", "motion": "bends SeO₃ groups"}, {"frequency_cm-1": 392, "symmetry": "Bu (⊥ b)", "relative_intensity": 2, "raman_active": false, "kinetic_energy": "O 92%", "motion": "bends SeO₃ groups"}, {"frequency_cm-1": 393, "symmetry": "Bg", "relative_intensity": null, "raman_active": true, "kinetic_energy": "O 94%", "motion": "bends SeO₃ groups"}, {"frequency_cm-1": 416, "symmetry": "Bu (⊥ b)", "relative_intensity": 29, "raman_active": false, "kinetic_energy": "O 77%, Se 23%", "motion": "bends SeO₃ groups"}, {"frequency_cm-1": 422, "symmetry": "Au (∥ b)", "relative_intensity": 1, "raman_active": false, "kinetic_energy": "O 77%, Se 22%", "motion": "bends SeO₃ groups"}, {"frequency_cm-1": 425, "symmetry": "Ag", "relative_intensity": null, "raman_active": true, "kinetic_energy": "O 78%, Se 22%", "motion": "bends SeO₃ groups"}, {"frequency_cm-1": 430, "symmetry": "Bg", "relative_intensity": null, "raman_active": true, "kinetic_energy": "O 79%, Se 20%", "motion": "bends SeO₃ groups"}, {"frequency_cm-1": 644, "symmetry": "Bu (⊥ b)", "relative_intensity": 100, "raman_active": false, "kinetic_energy": "O 81%, Se 19%", "motion": "stretches Se–O antisymmetrically"}, {"frequency_cm-1": 650, "symmetry": "Ag", "relative_intensity": null, "raman_active": true, "kinetic_energy": "O 81%, Se 19%", "motion": "stretches Se–O antisymmetrically"}, {"frequency_cm-1": 657, "symmetry": "Au (∥ b)", "relative_intensity": 77, "raman_active": false, "kinetic_energy": "O 82%, Se 18%", "motion": "stretches Se–O antisymmetrically"}, {"frequency_cm-1": 667, "symmetry": "Au (∥ b)", "relative_intensity": 29, "raman_active": false, "kinetic_energy": "O 82%, Se 18%", "motion": "stretches Se–O antisymmetrically"}, {"frequency_cm-1": 671, "symmetry": "Bg", "relative_intensity": null, "raman_active": true, "kinetic_energy": "O 82%, Se 18%", "motion": "stretches Se–O antisymmetrically"}, {"frequency_cm-1": 674, "symmetry": "Ag", "relative_intensity": null, "raman_active": true, "kinetic_energy": "O 81%, Se 19%", "motion": "stretches Se–O antisymmetrically"}, {"frequency_cm-1": 697, "symmetry": "Bg", "relative_intensity": null, "raman_active": true, "kinetic_energy": "O 81%, Se 19%", "motion": "stretches Se–O antisymmetrically"}, {"frequency_cm-1": 724, "symmetry": "Bu (⊥ b)", "relative_intensity": 3, "raman_active": false, "kinetic_energy": "O 82%, Se 18%", "motion": "stretches Se–O antisymmetrically"}, {"frequency_cm-1": 751, "symmetry": "Bu (⊥ b)", "relative_intensity": 9, "raman_active": false, "kinetic_energy": "O 90%", "motion": "stretches Se–O symmetrically"}, {"frequency_cm-1": 755, "symmetry": "Ag", "relative_intensity": null, "raman_active": true, "kinetic_energy": "O 90%", "motion": "stretches Se–O symmetrically"}, {"frequency_cm-1": 756, "symmetry": "Bg", "relative_intensity": null, "raman_active": true, "kinetic_energy": "O 90%", "motion": "stretches Se–O symmetrically"}, {"frequency_cm-1": 756, "symmetry": "Au (∥ b)", "relative_intensity": 0, "raman_active": false, "kinetic_energy": "O 90%", "motion": "stretches Se–O symmetrically"}]}, "ground_state": {"method": "r²SCAN", "program": "dft", "energy_above_hull_meV_per_atom": 0, "magnetic_order": "none"}, "notes_on_the_results": {"notes": ["The Born charges, as means over directions and each element's atoms, are 1.34 for Ag, 2.58 for Se and −1.75 for O. A line's dipole needn't follow from the mean Born charges, since their principal values run from 1.28 to 3.33 for Se and from −2.69 to −1.15 for O."]}, "run_times": {"this_property": ["r²SCAN DFPT Γ-point phonons, permittivity and Born charges with their ground state (24 atoms, 48 k-points, further k-points of its own for the field's response): 2.4 min on 16 vCPUs (AMD EPYC)."]}}